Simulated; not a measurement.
{"formula": "Mn2Ga2S5", "space_group": "P-3m1", "property": "lattice thermal conductivity", "of": {"temperature_K": 300}, "method": {"name": "the phonons' Boltzmann equation with three-phonon, four-phonon and isotope scattering but none by spins, and wave-like tunnelling between branches, on forces from r²SCAN+rVV10", "program": "The DFT code, phono3py 4.13 and FourPhonon 1.3, with our own scripts for the force constants", "known_error": "In our test of r²SCAN+rVV10 near 300 K on 14 crystals of layers or chains, and none of molecules, it was typically a factor of 1.4 from the measured value, and mostly too high. None of those was a metal or a magnet, or held hydrogen."}, "notes": ["The crystal is taken as perfectly ordered, and any mixing of its elements on one kind of site, as in a solid solution, would usually lower the conductivity, and greatly if their masses differ widely.", "The conductivity is a mean over directions, for the perfect lattice as it is at 0 K, whether or not that survives to this temperature.", "The force constants were fitted to the forces in 52 randomly displaced supercells, with Born charges found by perturbation theory with PBEsol+U, on the crystal as relaxed in that, with a U of 3.9 eV on Mn.", "Across weak bonds the value is the least sure: in three layered crystals, other random supercells moved it by 11 to 24%, and the ratio of the best direction to the worst by up to 37%.", "The strongest bonds set the cubic forces' share, which says little of a loosely held atom.", "The carriers' medians are weighted by the heat that each mode carries, and that of the free path needn't be the product of the other two. These medians follow whichever modes still carry the heat, so more scattering can raise them.", "The carriers' speed along a direction is only its part that way, and the figures that name no direction are of the mean.", "Branches are counted from the lowest at each wavevector.", "The phonons' mesh has 867 wavevectors, and a listed mode's share of the heat is that of all its equivalent wavevectors together. The modes nearest Γ also stand for the longer waves that the mesh misses, so their shares, and those of the lowest frequencies, depend on the mesh.", "Tunnelling between branches is in the conductivity, and is left out of the shares of the heat and of the medians.", "The grains' walls are taken to scatter every phonon. The values by axis within one grain have the bulk crystal's tunnelling.", "An element's sites are numbered in the order in which the structure lists them.", "The heat capacity and the diffusivity too are the vibrations' alone.", "Wavevectors q are in the reciprocal axes of the conventional cell.", "The remaining notes are on the crystal's structure and ground state.", "Without a U, the gap in r²SCAN+rVV10 of a compound with moments on an open d shell can be several times too narrow.", "r²SCAN+rVV10 can choose the wrong magnetic order, or give one to a crystal that really has none."], "caution": "The crystal's structure or ground state is in some doubt; see the notes after the results.", "structure": {"cell": {"a": 3.671, "c": 15.217}, "sites": [["Mn", "2d", "1/3", "2/3", 0.0985], ["Ga", "2d", "1/3", "2/3", 0.6698], ["S", "1a", 0, 0, 0], ["S", "2d", "1/3", "2/3", 0.3958], ["S", "2d", "1/3", "2/3", 0.8136]], "relaxed_in": "r²SCAN+rVV10", "starting_structure": "a calculated one from the Materials Project"}, "values": {"conductivity_W_per_m_K": 4.8, "conductivity_by_axis_W_per_m_K": {"a": 6.6, "b": 6.6, "c": 1.2}, "isotopically_pure_conductivity_W_per_m_K": 4.9, "conductivity_in_100_nm_grains_W_per_m_K": 3.1, "conductivity_by_axis_within_one_100_nm_grain_W_per_m_K": {"a": 4.3, "b": 4.3, "c": 0.54}, "frequency_below_which_heat_is_carried_in_100_nm_grains_cm-1": {"50%": 82, "90%": 139}, "percent_of_heat_by_the_lowest_three_branches_in_100_nm_grains": 35, "lattice_thermal_diffusivity_mm2_per_s": 2.5, "isochoric_heat_capacity_MJ_per_m3_K": 1.9, "heat_carriers": {"median_free_path_nm": 28, "median_speed_km_per_s": 2.5, "median_lifetime_ps": 9.3, "percent_of_heat_capacity_that_carries_half_the_heat": 1.1}, "heat_carriers_along_the_best_direction": {"median_speed_km_per_s": 2.2, "median_lifetime_ps": 8.2, "percent_of_heat_capacity_that_carries_half_the_heat": 0.82}, "heat_carriers_along_the_worst_direction": {"median_speed_km_per_s": 1.4, "median_lifetime_ps": 82, "percent_of_heat_capacity_that_carries_half_the_heat": 0.06}, "frequency_below_which_heat_is_carried_cm-1": {"50%": 52, "90%": 123}, "percent_of_heat_by_frequency_cm-1": {"0 to 20": 8, "20 to 40": 35, "40 to 60": 10, "60 to 80": 10, "80 to 100": 9, "100 to 120": 16, "120 to 140": 5, "140 to 160": 1, "160 to 180": 0, "over 180": 5}, "percent_of_heat_by_branch": {"1": 16, "2": 17, "3": 20, "4": 5, "5": 4, "6": 8, "7 to 27": 30}, "modes_that_carry_the_most_heat": [{"branch": 3, "at": "q = (1/17, 0, 0)", "equivalent_wavevectors": 6, "frequency_cm-1": 34, "speed_km_per_s": 5.2, "lifetime_ps": 55, "percent_of_heat": 8.3}, {"branch": 3, "at": "q = (0, 1/17, 1/3)", "equivalent_wavevectors": 6, "frequency_cm-1": 36, "speed_km_per_s": 4.0, "lifetime_ps": 45, "percent_of_heat": 4.4}, {"branch": 3, "at": "q = (1/17, 0, 1/3)", "equivalent_wavevectors": 6, "frequency_cm-1": 36, "speed_km_per_s": 3.9, "lifetime_ps": 44, "percent_of_heat": 4.2}, {"branch": 1, "at": "q = (1/17, 0, 0)", "equivalent_wavevectors": 6, "frequency_cm-1": 14, "speed_km_per_s": 2.5, "lifetime_ps": 92, "percent_of_heat": 3.5}, {"branch": 2, "at": "q = (1/17, 0, 0)", "equivalent_wavevectors": 6, "frequency_cm-1": 18, "speed_km_per_s": 2.9, "lifetime_ps": 64, "percent_of_heat": 3.0}, {"branch": 1, "at": "q = (0, 1/17, 1/3)", "equivalent_wavevectors": 6, "frequency_cm-1": 23, "speed_km_per_s": 2.4, "lifetime_ps": 77, "percent_of_heat": 2.7}, {"branch": 2, "at": "q = (0, 1/17, 1/3)", "equivalent_wavevectors": 6, "frequency_cm-1": 25, "speed_km_per_s": 2.1, "lifetime_ps": 100, "percent_of_heat": 2.7}, {"branch": 2, "at": "q = (1/17, 0, 1/3)", "equivalent_wavevectors": 6, "frequency_cm-1": 25, "speed_km_per_s": 2.2, "lifetime_ps": 85, "percent_of_heat": 2.4}], "heat_capacity_weighted_anharmonic_linewidth_percent_of_frequency": 3.5, "cubic_forces_at_classical_thermal_displacements_percent_of_harmonic": 20, "four_phonon_percent_of_heat_carrying_phonons_scattering": 13, "tunnelling_percent_of_conductivity": 3}, "ground_state": {"method": "r²SCAN+rVV10", "program": "dft", "energy_above_hull_meV_per_atom": 14, "magnetic_order": "antiferromagnetic"}, "notes_on_the_results": {"notes": ["The forces are those of the antiferromagnetic state that was calculated, at 0 K. Its spins then have less symmetry than the crystal, so the fit averages the force constants over their domains, and misses the harmonic forces by 2.8%. Heat that the spins carry is left out, and so is their scattering of phonons. That scattering would lower the lattice's part, above all where the spins are disordered. In our test at 300 K, MnF₂, MnO and MnTe, and NiO and Fe₂O₃ with a U, came out at 0.7 to 1.4 times their measured conductivities, but Cr₂O₃ at 3.4 times.", "The conductivity would be 16% higher without four-phonon scattering, and 2% lower in the relaxation-time approximation.", "Our own correction for the longest sound waves, which phono3py's mesh samples poorly, gives 13% of the conductivity.", "Tunnelling isn't calculated again for the mean values without four-phonon scattering, with one isotope of each element and in grains, but is held at 0.16 W/(m K).", "By the fitted force constants, the lowest optical mode at Γ is 40 cm⁻¹, moving the atoms mostly perpendicular to c, with 66% of its kinetic energy on Ga and 31% on S (27% on S2); and the lowest mode of the waves that double the cell, at A, is 16 cm⁻¹, moving the atoms mostly perpendicular to c, with 40% of its kinetic energy on S (18% on S3 and 12% on S2), 33% on Mn and 27% on Ga. Under 40 cm⁻¹ the fit can be off by tens of cm⁻¹, and can hide a weak instability.", "A separate calculation of its harmonic spectrum, by frozen waves, found no imaginary mode at its own wavevectors.", "The remaining notes are on the crystal's structure and ground state.", "In its magnetic order, a distortion shifts atoms by up to 0.03 Å, which is averaged out in the structure that is given."]}, "run_times": {"this_property": ["Drawing of randomly displaced supercells: 1 s on 4 vCPUs (Intel Xeon).", "r²SCAN+rVV10 single point, 56 runs (spin-polarised): from 17 s (54 atoms, 6 k-points) to 1.9 min (90 atoms, 16 k-points) on 16 vCPUs (AMD EPYC), summing to 34 min.", "PBEsol+U single point (18 atoms, 36 k-points, spin-polarised): 9 s on 4 vCPUs (AMD EPYC).", "PBEsol+U single point (18 atoms, 120 k-points, spin-polarised): 10 s on 16 vCPUs (AMD EPYC).", "PBEsol+U relaxation, 2 runs (18 atoms, spin-polarised): 12 s (100 k-points, 2 steps) and 17 s (64 k-points, 7 steps) on 16 vCPUs (AMD EPYC).", "PBEsol+U single point with band energies, 2 runs (18 atoms, 100 k-points, spin-polarised): 13 s (bands at 21 k-points) and 31 s (bands at 147 k-points) on 16 vCPUs (AMD EPYC).", "PBEsol+U DFPT permittivity and Born charges with their ground state (18 atoms, 100 k-points, 512-point k-mesh for the field's response in a reduced basis, spin-polarised): 5.4 min on 32 vCPUs (AMD EPYC).", "phono3py and FourPhonon, phonon Boltzmann transport with three-phonon scattering and randomly sampled four-phonon processes, after a fit of force constants to given forces (9 atoms, 867 three-phonon q-points): 2.2 min on 16 vCPUs (Intel Xeon).", "Together these used 13 vCPU-hours."]}}